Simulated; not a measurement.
{"formula": "Sr2Fe2O5", "space_group": "Ima2", "property": "orbital make-up of the electronic states", "method": {"name": "r²SCAN+U (U = 2.5 eV on Fe), with Löwdin's projections of the states", "program": "our DFT code", "known_error": "In our tests on eleven compounds of Cr to Ni, VASP's U, which acts on other orbitals than our DFT code's, gave the d states 1 to 9 points more of the valence edge, in one made the lowest empty state another band's, and moved the d states' centre up by up to 0.4 eV and the anion's p down by up to 0.6 in the five where those were compared, while another choice of orbitals often changes a share by 10 to 60% of itself."}, "notes": ["Our DFT code projects the states on free atoms' orbitals, made orthogonal by Löwdin's method, and our own script averages over energy, so counts and shares are approximate.", "A shell's centre is the mean energy of the middle 80% of its filled states, over all its element's atoms, and its marks are the means around their 10% and 90% points. Its count includes its share of the bonds, so a formally empty shell has one too.", "What a shell has below the lowest energy that is counted, as in the 2s bands of N, O and F, is left out, so its count can be short.", "Energies are from the valence-band top, and states are counted down to −12 eV. A shell may have gaps between its marks, so its centre is a mean and needn't be a level. Weight in a distant band can pull a mark far out, and the centre too.", "The U lowers the filled states of the shell that it acts on and raises the empty ones, so these figures depend on its size.", "The shares of the highest filled and the lowest empty state are means over any states that are degenerate with them. Those within 0.3 eV can differ, since a flatter band nearby can outweigh that state.", "The rest of the states lies in shells that aren't named, such as most elements' outer s, or in no orbital, as between the atoms. Most metals' empty p shells aren't projected on, so their neighbours' counts and shares take in part of that weight.", "The empty d shell of Sr is projected on for the shares, and not for the counts.", "The d shell of Sr is wide enough to take in part of the neighbours' states, so its weight in the filled states can be too high.", "The remaining notes are on the crystal's structure and ground state.", "In our tests on oxides, the gap in r²SCAN with a U missed measured ones by 0.5 eV on average, and was about as often too wide as too narrow.", "r²SCAN+U can choose the wrong magnetic order, or give one to a crystal that really has none."], "values": {"filled_shells": {"Fe 3d": {"electrons_per_atom": 5.7, "centre_eV": -5.71, "lower_mark_eV": -6.8, "upper_mark_eV": -1.9}, "O 2p": {"electrons_per_atom": 5.2, "centre_eV": -2.66, "lower_mark_eV": -5.3, "upper_mark_eV": -1.1}}, "shares_within_0.3_eV_of_the_valence_band_top_percent": {"O 2p": 79, "Fe 3d": 18, "the rest": 3}, "shares_within_0.3_eV_of_the_conduction_band_bottom_percent": {"Fe 3d": 87, "O 2p": 9, "Sr 4d": 2, "the rest": 2}, "shares_of_the_highest_filled_state_percent": {"O 2p": 82, "Fe 3d": 16, "the rest": 3}, "shares_of_the_lowest_empty_state_percent": {"Fe 3d": 87, "O 2p": 7, "Sr 4d": 2, "the rest": 3}}, "structure": {"cell": {"a": 15.473, "b": 5.708, "c": 5.543}, "sites": [["Sr", "8c", 0.1087, 0.017, 0], ["Fe", "4a", 0, 0, 0.4953], ["Fe", "4b", 0.25, 0.5683, 0.0356], ["O", "4b", 0.25, 0.6408, 0.3698], ["O", "8c", 0.0086, 0.7474, 0.2468], ["O", "8c", 0.1397, 0.0514, 0.4808]], "relaxed_in": "r²SCAN+U (U = 2.5 eV on Fe)", "starting_structure": "a calculated one from the Materials Project"}, "ground_state": {"method": "r²SCAN+U", "program": "our DFT code", "energy_above_hull_meV_per_atom": 0, "magnetic_order": "antiferromagnetic"}, "run_times": {"this_property": ["Our DFT code, r²SCAN+U single point with density of states, 2 runs (36 atoms, 75 k-points, 400-point k-mesh for the density of states, spin-polarised): 9.8 to 11 min each on 16 vCPUs (AMD EPYC).", "Of these, the runs added for the analysis of the shells (methods run: r²SCAN+U) used 2.6 vCPU-hours.", "Of these, the runs added for the analysis of the band edges (methods run: r²SCAN+U) used 2.9 vCPU-hours.", "A calculation may also rest on runs that weren't added for it."]}}